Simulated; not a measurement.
{"formula": "InAl3As4", "space_group": "P-43m", "property": "a dopant's or impurity's charge states, levels and formation energy", "of": {"defect": "Cu on Al's site"}, "series": ["Guests on Al's site in InAl3As4 (P-43m)", "Cu on Al's site in different crystals"], "results": {"r²SCAN": {"method": {"name": "r²SCAN supercell at one k-point, searched from several starting structures in PBEsol, corrected for its size, and set against HSE06's band edges, with the energies of the states that are stable or nearly so from a larger supercell of 96 atoms", "program": "VASP 6.6.1 for the supercells and the alignment of the band edges, and our DFT code for the host's permittivities, gap in HSE06 and competing phases, with our own scripts for the search, the relaxations and the size correction", "known_error": "As it's run here, against 45 measured levels of 3d metals on a site (19 in Si or Ge), this method was 0.21 eV off on average, or 17% of the gap (101% at worst), and mostly too high, where guessing mid-gap is 24% off. Any that it didn't find in the gap (8) count as at its edge. That missed our pass mark, since it often mistook the change from one guest to another. As it's run here, 30 levels of 3d metals were 0.19 eV from measured ones on average, or 22% of their mean depth, and mostly too high. Any that it didn't find in the gap (1) count as at its edge. The tests of the method as it's run here weren't blind: the calculation, and our rules for which values count, were refined after results on those cases had been seen, though nothing was fitted to them. With earlier builds and no larger supercell, a blind test passed our mark on 28 levels of Ti to Cu, nearly all in tetrahedral semiconductors, whose depths were 0.18 eV from measured ones on average (21% of the mean depth), though both in gaps of over 3.5 eV were 0.8 eV too high. Localised holes have come out as much as 0.8 eV too deep, which for Zn in Ga₂O₃ was 108% of the measured depth. Formation energies were checked only for 8 interstitial 3d metals in Si, and were 0.43 eV (16%) from measured ones on average, and mostly too low.", "formation_energies": "They are VASP's, all raised by 0.02 eV, which is our DFT code's difference from it on single points at a charge of −2, each with its own elements. That is because VASP's PAW files here are lighter."}, "values": {"host_band_gap_in_HSE06_eV": 2.15, "stable_charges": [0, -1, -2], "transition_levels": [{"charges": "0/-1", "above_valence_band_eV": null, "below_conduction_band_eV": null}, {"charges": "-1/-2", "rests_on": "the carrier's orbital in the distorted cell without it, which avoids self-interaction", "above_valence_band_eV": 1.19, "below_conduction_band_eV": 0.96, "kind": "hole localised at the defect"}], "formation_energy_with_fermi_level_at_valence_band_top_eV": {"+1": 1.44, "0": 1.43, "-1": 1.94, "-2": 3.14}, "formation_energy_with_fermi_level_in_mid_gap_eV": 0.87, "growth_for_these_energies": {"favours_the_defect": "most", "chemical_potentials_from_elements_at_0_K_eV": {"Cu": 0.0, "Al": -1.24}, "in_equilibrium_with": ["the phases into which the crystal would decompose, in its place", "elemental Cu", "solid CuAs₁₀ (structure by analogy)", "solid AlAs from the Materials Project"]}, "unpaired_electrons": {"0": null, "-1": 1, "-2": 0}}, "bader_charges": {"method": "Bader's partition of r²SCAN's density in our DFT code, on VASP's structures and spins, in units of e. They are usually much smaller than formal charges.", "by_the_cell's_charge": {"0": {"guest": 0.32, "atom_that_it_replaces": 2.09, "nearest_neighbours": [{"element": "As", "count": 4, "mean_charge": -1.35, "in_the_perfect_crystal": -1.78}]}, "−2": {"guest": 0.22, "atom_that_it_replaces": 2.09, "nearest_neighbours": [{"element": "As", "count": 4, "mean_charge": -1.51, "in_the_perfect_crystal": -1.78}]}}}, "second_code": {"method": "Our DFT code repeated the stable states in r²SCAN as single points on VASP's structures and spins, with its own PAW files and its own energies of the elements. It then searched each for a lower electronic state, with the spin free and the atoms held. The structures, the band edges, any change in a larger supercell and any hydrogen-like estimate are taken from the first calculation, so those aren't checked. For a localised carrier only the closed shell at its structure was repeated, since its energy is taken from that.", "levels_above_valence_band": {"(−1/−2)": {"VASP_eV": 1.19, "dft_eV": 1.19, "difference_as_percent_of_the_gap": -0.2}}, "formation_energy_from_the_elements_in_mid_gap": {"VASP_eV": 2.09, "dft_eV": 2.11, "difference_as_percent": 0.8}, "search_by_charge": {"0": "It found no state more than 0.05 eV lower.", "−2": "It found no state more than 0.05 eV lower."}}}, "HSE06": {"method": {"name": "HSE06 supercell at one k-point, with the atoms relaxed from where r²SCAN left them after a search in PBEsol, and corrected for its size, with r²SCAN's changes of energy in a larger supercell of 96 atoms", "program": "Our DFT code, after the semilocal runs in VASP 6.6.1, with our own scripts for the search, the relaxations and the size correction", "known_error": "As it's run here, against 45 measured levels of 3d metals on a site (19 in Si or Ge), this method was 0.18 eV off on average, or 16% of the gap (101% at worst), where guessing mid-gap is 24% off. Any that it didn't find in the gap (7) count as at its edge. That missed our pass mark, since it often mistook the change from one guest to another. As it's run here, 30 levels of 3d metals were 0.18 eV from measured ones on average, or 21% of their mean depth. Any that it didn't find in the gap (5) count as at its edge. The tests of the method as it's run here weren't blind: the calculation, and our rules for which values count, were refined after results on those cases had been seen, though nothing was fitted to them. It usually binds a localised hole less deeply than the study in r²SCAN does."}, "values": {"host_band_gap_eV": 2.15, "stable_charges": [0, -1, -2], "transition_levels": [{"charges": "0/-1", "above_valence_band_eV": 0.5, "below_conduction_band_eV": 1.66}, {"charges": "-1/-2", "above_valence_band_eV": 0.98, "below_conduction_band_eV": 1.17}], "capture_of_a_carrier": {"charge_before": -1, "captures": "electron", "zero_phonon_line_eV": 1.17, "relaxation_energy_eV": 0.16, "mean_phonon_energy_meV": 26, "huang_rhys_factor": 6.3, "classical_barrier_to_nonradiative_capture_eV": 1.57, "emission_peak_if_radiative_eV": 1.01, "emission_width_at_300_K_eV": 0.22}}}, "DD-RSH-CAM": {"method": {"name": "DD-RSH-CAM supercell at one k-point, with the atoms relaxed from where r²SCAN left them after a search in PBEsol, and corrected for its size, with r²SCAN's changes of energy in a larger supercell of 96 atoms", "program": "Our DFT code, after the semilocal runs in VASP 6.6.1, with our own scripts for the search, the relaxations and the size correction", "known_error": "As it's run here, against 42 measured levels of 3d metals on a site (19 in Si or Ge), this method was 0.23 eV off on average, or 19% of the gap (89% at worst), where guessing mid-gap is 24% off. Any that it didn't find in the gap (7) count as at its edge. That missed our pass mark, since it often mistook the change from one guest to another. It gave no value for 3 more. As it's run here, 27 levels of 3d metals were 0.44 eV from measured ones on average, or 51% of their mean depth. We count that as a miss. Any that it didn't find in the gap (7) count as at its edge. It gave no value for 3 more, which may be the harder ones. The tests of the method as it's run here weren't blind: the calculation, and our rules for which values count, were refined after results on those cases had been seen, though nothing was fitted to them. Localised holes have come out over 1 eV too deep, which for Li in MgO is over 150% of the measured depth."}, "values": {"host_band_gap_eV": 2.26, "stable_charges": [0, -1, -2], "transition_levels": [{"charges": "0/-1", "above_valence_band_eV": 0.26, "below_conduction_band_eV": 2.0}, {"charges": "-1/-2", "above_valence_band_eV": 1.42, "below_conduction_band_eV": 0.84}], "capture_of_a_carrier": {"charge_before": -1, "captures": "electron", "zero_phonon_line_eV": 0.84, "relaxation_energy_eV": 0.14, "mean_phonon_energy_meV": 26, "huang_rhys_factor": 5.3, "classical_barrier_to_nonradiative_capture_eV": 0.86, "emission_peak_if_radiative_eV": 0.7, "emission_width_at_300_K_eV": 0.21}}}}, "formation_energy_from_the_elements_in_mid_gap": {"about": "The guest comes from its element at 0 K, and any atom that it replaces returns to its own, so no compound limits their chemical potentials. The Fermi level is in the middle of HSE06's gap, and each method has its own lowest charge there. The elements have r²SCAN's structures and magnetic orders in each method, but for weak moments and moves worth under 0.05 eV, and any change that r²SCAN found in a larger supercell is added in each. Unless it's noted otherwise, the r²SCAN and rev-vdW-DF2 values are VASP's, shifted by our DFT code's difference from it on single points in r²SCAN. The HSE06 value comes from the same code and supercells as its levels, with no dispersion forces. The rev-vdW-DF2 value comes from single points in VASP on r²SCAN's structures and spins, at each charge within 0.5 eV of the lowest in r²SCAN. HSE06's and rev-vdW-DF2's formation energies haven't been checked against measurements. The charge in mid-gap is −1 in r²SCAN, −2 in HSE06.", "r²SCAN": {"program": "VASP, shifted towards our DFT code", "charge": -1, "energy_eV": 2.11}, "HSE06": {"program": "our DFT code", "charge": -2, "energy_eV": 2.08, "by_charge_with_fermi_level_at_valence_band_top_eV": {"0": 2.75, "−1": 3.25, "−2": 4.23}}, "rev-vdW-DF2": {"no_value": "In r²SCAN the state in mid-gap has a localised carrier that this functional isn't expected to hold, so it wasn't run."}, "agreement": {"on_the_sign": "they agree", "spread_eV": 0.03, "spread_as_percent_of_the_mean_size": 1}}, "explaining_quantities": {"about": "These are for the first supercell, and the charges that came out stable, except those whose energy is only an estimate. Each functional relaxes from the last one's structure, and stops once it's predicted to gain under 8 meV more (16 in r²SCAN, after its first step), so distances may be a few hundredths of an Å off its own minimum, or still the last one's. One k-point can split bonds that should be equal, by as much as 6% for a soft centre in a narrow gap, and so a splitting of that size doesn't show a real distortion. A guest's move off its site may be false too. Orbitals are Kohn–Sham ones at the supercell's one k-point, which misses the band edges, and count from that functional's own valence-band top with no correction for the cell's charge, so they aren't transition levels. The nearest atoms needn't all be bonded.", "host_band_edges_on_r²SCAN's_structure_with_the_mean_potentials_aligned": {"r²SCAN": {"valence_band_top_eV": 0.0, "conduction_band_bottom_eV": 1.87}, "HSE06": {"valence_band_top_eV": -0.21, "conduction_band_bottom_eV": 1.94}}, "host_static_permittivity_in_r²SCAN_principal_values": [11.2, 11.2, 11.2], "r²SCAN": {"moments_and_shares": "within VASP's atomic spheres", "nearest_atoms_of_the_replaced_atom_Å": {"As": [2.47, 2.47, 2.47, 2.47]}, "by_charge": {"0": {"is_settled": false, "nearest_atoms_Å": {"As": [2.4, 2.41, 2.43, 2.43]}, "guest_off_its_site_Å": 0.03, "largest_move_of_a_host_atom_Å": 0.11, "the_cell's_moment_μB": 2, "moment_on_the_guest_μB": 0.36, "highest_filled_orbital": {"eV": -0.15, "percent_on_the_guest": 22}, "lowest_empty_orbital": {"eV": 0.24, "percent_on_the_guest": 31}}, "-1": {"nearest_atoms_Å": {"As": [2.41, 2.42, 2.42, 2.42]}, "guest_off_its_site_Å": 0.01, "largest_move_of_a_host_atom_Å": 0.1, "percent_of_the_trapped_carrier_on_the_guest": 53}, "-2": {"nearest_atoms_Å": {"As": [2.39, 2.39, 2.39, 2.4]}, "guest_off_its_site_Å": 0.01, "largest_move_of_a_host_atom_Å": 0.09, "the_cell's_moment_μB": 0, "highest_filled_orbital": {"eV": 0.55, "percent_on_the_guest": 51}, "lowest_empty_orbital": {"eV": 2.37, "percent_on_the_guest": 2}}}}, "HSE06": {"moments_and_shares": "Hirshfeld's and Voronoi's, in our DFT code", "nearest_atoms_of_the_replaced_atom_Å": {"As": [2.47, 2.47, 2.47, 2.47]}, "by_charge": {"0": {"nearest_atoms_Å": {"As": [2.42, 2.42, 2.44, 2.44]}, "guest_off_its_site_Å": 0.03, "largest_move_of_a_host_atom_Å": 0.12, "the_cell's_moment_μB": 2, "moment_on_the_guest_μB": 0.39, "highest_filled_orbital": {"eV": -0.25, "percent_on_the_guest": 10}, "lowest_empty_orbital": {"eV": 0.58, "percent_on_the_guest": 19}}, "-1": {"nearest_atoms_Å": {"As": [2.42, 2.42, 2.43, 2.43]}, "guest_off_its_site_Å": 0.01, "largest_move_of_a_host_atom_Å": 0.11, "the_cell's_moment_μB": 1, "moment_on_the_guest_μB": 0.31, "highest_filled_orbital": {"eV": 0.05, "percent_on_the_guest": 14}, "lowest_empty_orbital": {"eV": 0.87, "percent_on_the_guest": 30}}, "-2": {"nearest_atoms_Å": {"As": [2.41, 2.41, 2.41, 2.42]}, "guest_off_its_site_Å": 0.01, "largest_move_of_a_host_atom_Å": 0.08, "the_cell's_moment_μB": 0, "highest_filled_orbital": {"eV": 0.33, "percent_on_the_guest": 23}, "lowest_empty_orbital": {"eV": 2.66, "percent_on_the_guest": 1}}}}, "DD-RSH-CAM": {"moments_and_shares": "Hirshfeld's and Voronoi's, in our DFT code", "nearest_atoms_of_the_replaced_atom_Å": {"As": [2.47, 2.47, 2.47, 2.47]}, "by_charge": {"0": {"nearest_atoms_Å": {"As": [2.43, 2.43, 2.54, 2.58]}, "guest_off_its_site_Å": 0.09, "largest_move_of_a_host_atom_Å": 0.11, "the_cell's_moment_μB": 2, "moment_on_the_guest_μB": 0.89, "highest_filled_orbital": {"eV": -0.36, "percent_on_the_guest": 5}, "lowest_empty_orbital": {"eV": 0.38, "percent_on_the_guest": 7}}, "-1": {"nearest_atoms_Å": {"As": [2.48, 2.48, 2.48, 2.49]}, "guest_off_its_site_Å": 0.01, "largest_move_of_a_host_atom_Å": 0.06, "the_cell's_moment_μB": 1, "moment_on_the_guest_μB": 0.85, "highest_filled_orbital": {"eV": -0.24, "percent_on_the_guest": 6}, "lowest_empty_orbital": {"eV": 2.63, "percent_on_the_guest": 49}}, "-2": {"nearest_atoms_Å": {"As": [2.42, 2.43, 2.43, 2.43]}, "guest_off_its_site_Å": 0.01, "largest_move_of_a_host_atom_Å": 0.08, "the_cell's_moment_μB": 0, "highest_filled_orbital": {"eV": 0.22, "percent_on_the_guest": 15}, "lowest_empty_orbital": {"eV": 2.75, "percent_on_the_guest": 1}}}}}, "structure": {"host": {"relaxed_in": "r²SCAN", "relaxed_by": "our DFT code", "cell": {"a": 5.781}, "sites": [["In", "1a", 0, 0, 0], ["Al", "3c", 0, 0.5, 0.5], ["As", "4e", 0.2605, 0.2605, 0.2605]], "starting_structure": "an ordered model of a disordered alloy, made by putting other elements into a structure from the Materials Project or the Crystallography Open Database and relaxing it with the learned potential PET-OMat"}, "defect_in_r²SCAN": {"supercell_vectors_Å": [[-5.781, -5.781, 5.781], [-5.781, 5.781, 5.781], [-5.781, 0.0, -11.561]], "the_16_nearest_atoms_from_the_guest_by_charge_Å": {"0, not settled": [["As", 1.55, -1.28, -1.32], ["As", -1.54, -1.28, 1.34], ["As", -1.54, 1.36, -1.3], ["As", 1.54, 1.35, 1.31], ["In", -0.01, -2.79, -2.82], ["In", 0.02, -2.79, 2.82], ["In", -0.01, 2.85, -2.82], ["In", 0.02, 2.86, 2.83], ["Al", -2.92, -2.84, 0.02], ["Al", 2.92, -2.84, -0.01], ["Al", -2.92, 0.03, -2.86], ["Al", 2.92, 0.03, 2.87], ["Al", 2.93, 0.03, -2.88], ["Al", -2.92, 0.03, 2.9], ["Al", 2.91, 2.92, -0.02], ["Al", -2.91, 2.92, 0.03]], "-1": [["As", 1.51, -1.28, -1.38], ["As", -1.52, -1.28, 1.38], ["As", -1.52, 1.3, -1.37], ["As", 1.51, 1.3, 1.38], ["In", -0.03, -2.83, 2.85], ["In", 0.04, -2.83, -2.85], ["In", -0.03, 2.83, -2.85], ["In", 0.04, 2.83, 2.85], ["Al", 2.88, -2.83, -0.04], ["Al", -2.88, -2.83, 0.04], ["Al", -2.87, 2.84, -0.02], ["Al", 2.87, 2.84, 0.03], ["Al", -2.91, 0.03, -2.9], ["Al", 2.91, 0.03, 2.91], ["Al", 2.93, -0.03, -2.91], ["Al", -2.93, -0.02, 2.92]], "-2": [["As", 1.48, -1.34, -1.32], ["As", -1.47, -1.34, 1.33], ["As", -1.47, 1.34, -1.33], ["As", 1.49, 1.33, 1.34], ["In", -0.03, 2.85, -2.84], ["In", 0.05, 2.85, 2.84], ["Al", -2.86, 0.05, -2.86], ["In", 0.08, -2.87, -2.85], ["Al", 2.87, -0.06, -2.85], ["In", -0.06, -2.87, 2.86], ["Al", -2.85, 2.87, -0.03], ["Al", -2.86, -0.06, 2.86], ["Al", 2.86, 2.87, 0.05], ["Al", 2.87, 0.05, 2.87], ["Al", -2.87, -2.87, 0.07], ["Al", 2.88, -2.87, -0.05]]}}}, "notes": {"on all the methods": ["Charges from +4 to −4 were calculated, in a supercell of 48 atoms whose images lie 10.0 Å apart. There, at one mean-value k-point, away from Γ, VASP relaxed 46 defect structures with PBEsol, and then, with r²SCAN, the best at each charge that the defect held. A relaxation stops, often at its first step in the second functional, once it is predicted to gain under 4 meV more in the first or 8 meV in the second (16 after its first step), and that gain is counted. One that runs out of steps may have up to 50 meV left. The size correction (after Kumagai and Oba) uses a static permittivity of 11.2. Of the structures in PBEsol, 16 began from random distortions, at charges of +1, 0, −1 and −2. Where PBEsol left other forms near the best there, the lowest few were relaxed in r²SCAN too. That stage found no clearly lower state that is counted.", "Only the nearest neighbours are listed, so longer bonds may be left out.", "Every value leaves out spin–orbit coupling, which in r²SCAN narrows the host's gap by 0.10 eV (5%).", "The host was relaxed with its symmetry kept. On a coarser k-mesh that both codes took, VASP's gap with the supercell's PAW files differs from our DFT code's in HSE06 by +0.001 eV (+0.0%), and in DD-RSH-CAM by +0.015 eV (+0.7%).", "DD-RSH-CAM's share of exact exchange comes from the electronic permittivity in r²SCAN, and wasn't made self-consistent. Fitted to the screening in the random-phase approximation on r²SCAN's bands, its inverse range is 1.19 Å⁻¹.", "The search can still miss a lower structure. In 91 settled defects of a random sample, twelve further random starting structures at each charge that they held lowered the least energy at some Fermi level by over 0.1 eV in 11, in r²SCAN's first supercell. The median of those falls was 0.4 eV (17% of the gap), and the largest 1.9 eV. Counting unstable charges too, 27 of 424 states fell by over 0.1 eV. This record's values include no such further random structures.", "To scale any error here, 0.1 eV is 4.6% of this crystal's gap in HSE06. The tests and other runs of ours that the methods' notes cite mostly used earlier builds of the programs."], "on r²SCAN": ["Aligned by the mean electrostatic potential, HSE06's valence-band top lies 0.21 eV below r²SCAN's, and its conduction-band bottom 0.07 eV above r²SCAN's, whose gap is 1.87 eV with the supercell's settings. Unless it is said below, a deep level stays put while those edges move, so its depth changes by that edge's shift.", "With r²SCAN, VASP also relaxed the states that are stable or nearly so in a larger supercell, of 96 atoms whose images lie 14.2 Å apart, and corrected them likewise. That changed their energies by −0.12 eV at 0, −0.02 eV at −1, −0.04 eV at −1 with the hole trapped and −0.02 eV at −2. One more state was run in that cell, but at a charge of +1, a carrier that was held in the first cell didn't stay localised there by our test, which can be too strict, so its energy is less sure. The results include those changes, while the structures and the relaxation that follows a capture are the first cell's. Any other charge takes the change of the nearest one that was repeated without a trapped carrier. Counting from the valence-band top, the first cell alone gave (0/−1) unsettled at 0.44 eV; (−1/−2) at 1.18 eV.", "The level (0/−1) isn't settled, since if the localised hole comes out too deep, it comes out too near the valence band. The crossing (0/−2) doesn't depend on that, and lies 0.86 eV above the valence-band top. At the level (−1/−2) the hole is localised on a single Cu (one with 4 As neighbours). Its energy is taken from the orbital that it empties, in the distorted cell with that orbital filled, since r²SCAN would spread it out, and moves with the valence-band top from r²SCAN to HSE06. No positive state was found to be stable in the gap (though the crossing (+1/0) lies only 0.02 eV inside the valence band).", "At a charge of −2, it has 4 As at 2.39 Å, where Al had 4 As at 2.47 Å. At a charge of 0, with two unpaired electrons, it has 4 As at 2.40 to 2.43 Å, where Al had 4 As at 2.47 Å. At a charge of −1 the defect has the localised hole. 53% of its orbital is on one Cu, with 27% in all on four As nearby. The Cu's 4 bonds to As, of 2.39 Å, lengthen by 0.02 Å.", "These energies put the crystal 11 meV per atom above its competing phases of other formulas, which is within the functional's error, so it is taken as level with them, which narrows the chemical potentials' range or fixes them.", "The following capture's numbers are only for information, and aren't settled, since the carrier is loosely trapped, and in an earlier test in GaN such a one's emission came out 0.8 eV too low, or 23% of its gap. At a charge of −1 the defect can capture an electron from the conduction-band bottom, which frees 0.96 eV. The atoms then move, by 2.3 amu^½ Å in mass-weighted distance, and give 0.16 eV to phonons, so the emission peaks at 0.80 eV. Of that relaxation, 0.05 eV is the correction for the cell's size, mostly for the ions' polarisation beyond it. The motion and its forces are only those within the cell. By the forces that set off that motion, the phonons' mean energy is 26 meV, and so the Huang–Rhys factor is 6.2. That makes the band 0.15 eV wide at half its height in the cold, and 0.22 eV at 300 K. The two states' parabolas cross 1.0 eV up, which is the classical barrier to capture without light. Any error in HSE06's gap passes into these energies.", "Where Cu has a partly filled d or f shell, its levels are less sure, since r²SCAN misplaces such a shell. The spin isn't settled, since in the first supercell, with no unpaired electrons the charge of 0 lies only about 0.09 eV higher than with two.", "These numbers aren't settled, and are only for information. With the Fermi level at the valence-band top, the formation energy came out at 4.10 eV at a charge of +4. Counted from the valence-band top, the runs put the level (0/−1) at 0.52 eV.", "With the Fermi level at the valence-band top, the formation energy is 3.01 eV at a charge of +3. By these runs that charge is never stable, and in a larger cell the defect may not keep it.", "With the Fermi level less than 0.58 eV below the conduction-band bottom its energy is below zero, so it would form until it had pushed the Fermi level back.", "At a charge of +2, where it isn't stable, the last carriers may be the band's own, which only so small a cell holds near the defect. In GaN, two holes that spread as far over their neighbours as this one still came out about 0.2 eV too deep, or 6% of its gap, in the larger supercell.", "The chemical potentials rest on energies at 0 K in r²SCAN, by our DFT code, of the elements, the host and any competing phases, each relaxed within its symmetry and searched for lower magnetic states in small cells. Those phases were picked from lists of known and predicted crystals by earlier calculations and learned potentials' estimates, so one may have been missed. Unmeasured cells that seem to be only the host with a little of the guest weren't counted.", "The potentials depend on a compound of which our lists have no measured structure. If it isn't really so stable, the defect would usually cost less."], "on HSE06": ["Our DFT code then relaxed the perfect cell and ten of the defect's structures in HSE06, on the same lattice. The perfect cell's atoms moved by up to 0.01 Å, which gained 0.00 eV, and the defect's structures were given the same moves beforehand. The valence-band top and the gap of 2.15 eV are HSE06's by our DFT code for the crystal's own cell, whose atoms were relaxed likewise, but on a k-mesh and with its symmetry kept. That hardly changed the gap.", "At each structure's end our DFT code searched for a lower electronic state, with the net spin free. The atoms were held in that search, so it can miss a state that is lower only once they have moved. At a charge of +2 the state that counts is that search's, with no net spin, and lies 0.17 eV below the state with two unpaired electrons from which the search began, which is part of its gain on relaxing.", "With r²SCAN, VASP also relaxed the states that are stable or nearly so in a larger supercell, of 96 atoms whose images lie 14.2 Å apart, and corrected them likewise. That changed their energies by −0.12 eV at 0, −0.04 eV at −1 and −0.02 eV at −2. One more state was run in that cell, but at a charge of +1, a carrier that was held in the first cell didn't stay localised there by our test, which can be too strict, so its energy is less sure. HSE06 wasn't run in that cell, and its energies at those charges are given the same changes. Any other charge takes the change of the nearest one that was repeated without a trapped carrier. Where its own hole is spread and not trapped, that state takes the change of the one without it.", "As the Fermi level rises through the gap, the defect's charge goes from 0 to −1, then −2. (0/−1) lies 0.50 eV above the valence-band top and 1.66 eV below the conduction-band bottom. (−1/−2) lies 0.98 eV above the valence-band top and 1.17 eV below the conduction-band bottom. No positive state was found to be stable in the gap (though the crossing (+1/0) lies only 0.16 eV inside the valence band).", "Counting from the valence-band top, the study from r²SCAN's energies, in the same gap, has (0/−1) unsettled at 0.52 eV; (−1/−2) at 1.19 eV. That study's energy at a charge of −1 isn't plain r²SCAN's, whose self-interaction tends to spread a carrier. The trapped hole's energy is taken from its orbital, as calculated in the same structure without that carrier.", "At a charge of −2, it has 4 As at 2.41 Å, where Al had 4 As at 2.47 Å. At a charge of −1, with one unpaired electron and 31% of the atoms' spin on one Cu, it has 4 As at 2.42 Å, where Al had 4 As at 2.47 Å. At a charge of 0, with two unpaired electrons and 65% of the atoms' spin on one Cu and four As, it has 4 As at 2.42 to 2.44 Å, where Al had 4 As at 2.47 Å.", "The defect's own relaxation in HSE06 gained 0.03 eV at +4, 0.03 eV at +3, 0.20 eV at +2, 0.02 eV at +1, 0.01 eV at 0, 0.01 eV at −1 and 0.01 eV at −2. With self-interaction taken out, the study in r²SCAN traps a hole 1.19 eV from the valence-band top, at a charge of −1. Methods can differ by half an eV or more on such a carrier, even on one structure.", "At a charge of −1 the defect can capture an electron from the conduction-band bottom, which frees 1.17 eV. The atoms then move, by 2.4 amu^½ Å in mass-weighted distance, and give 0.16 eV to phonons, so the emission peaks at 1.01 eV. Of that relaxation, 0.04 eV is the correction for the cell's size, mostly for the ions' polarisation beyond it. The motion and its forces are only those within the cell. By the forces that set off that motion, the phonons' mean energy is 26 meV, and so the Huang–Rhys factor is 6.3. That makes the band 0.15 eV wide at half its height in the cold, and 0.22 eV at 300 K. The two states' parabolas cross 1.6 eV up, which is the classical barrier to capture without light. Any error in HSE06's gap passes into these energies. Stiff modes rule the phonons' mean energy, so the Huang–Rhys factor is a lower bound. This isn't the light of a transition within Cu's own d or f shells, which wasn't calculated. This hybrid's light, as it's calculated here, wasn't checked against measurement.", "Where Cu has a partly filled d or f shell, its levels are less sure, since its starting structures and spins come from semilocal functionals, and a hybrid too can misplace such a shell."], "on DD-RSH-CAM": ["Our DFT code then relaxed the perfect cell and ten of the defect's structures in DD-RSH-CAM, on the same lattice. The perfect cell's atoms hardly moved. The valence-band top and the gap of 2.26 eV are DD-RSH-CAM's by our DFT code for the crystal's own cell, whose atoms were relaxed likewise, but on a k-mesh and with its symmetry kept. That hardly changed the gap. DD-RSH-CAM's share of exact exchange falls from 100% at short range to 11% at long range, which is the inverse of the crystal's electronic permittivity, and is half way between at 0.4 Å.", "At each structure's end our DFT code searched for a lower electronic state, with the net spin free. The atoms were held in that search, so it can miss a state that is lower only once they have moved. At a charge of +2 the state that counts is that search's, with no net spin, and lies 0.15 eV below the state with two unpaired electrons from which the search began, which is part of its gain on relaxing. At a charge of 0 the state that counts is that search's, with two unpaired electrons, and lies 0.15 eV below the state with two unpaired electrons from which the search began, which is part of its gain on relaxing.", "With r²SCAN, VASP also relaxed the states that are stable or nearly so in a larger supercell, of 96 atoms whose images lie 14.2 Å apart, and corrected them likewise. That changed their energies by −0.12 eV at 0, −0.04 eV at −1 and −0.02 eV at −2. One more state was run in that cell, but at a charge of +1, a carrier that was held in the first cell didn't stay localised there by our test, which can be too strict, so its energy is less sure. DD-RSH-CAM wasn't run in that cell, and its energies at those charges are given the same changes. Any other charge takes the change of the nearest one that was repeated without a trapped carrier. Where its own hole is spread and not trapped, that state takes the change of the one without it.", "As the Fermi level rises through the gap, the defect's charge goes from 0 to −1, then −2. (0/−1) lies 0.26 eV above the valence-band top and 2.00 eV below the conduction-band bottom. (−1/−2) lies 1.42 eV above the valence-band top and 0.84 eV below the conduction-band bottom. No positive state was found to be stable in the gap (though the crossing (+1/0) lies only 0.27 eV inside the valence band).", "Counting from the valence-band top, the study from r²SCAN's energies, in HSE06's gap of 2.2 eV, has (0/−1) unsettled at 0.52 eV; (−1/−2) at 1.19 eV. That puts (−1/−2) 0.96 eV below HSE06's conduction-band bottom. That study's energy at a charge of −1 isn't plain r²SCAN's, whose self-interaction tends to spread a carrier. The trapped hole's energy is taken from its orbital, as calculated in the same structure without that carrier.", "At a charge of −2, it has 4 As at 2.43 Å, where Al had 4 As at 2.47 Å. At a charge of −1, with one unpaired electron and 85% of the atoms' spin on one Cu, it has 4 As at 2.48 Å, where Al had 4 As at 2.47 Å. At a charge of 0, with two unpaired electrons and 44% of the atoms' spin on one Cu, it has 4 As at 2.43 to 2.58 Å, where Al had 4 As at 2.47 Å.", "The defect's own relaxation in DD-RSH-CAM gained 0.06 eV at +4, 0.06 eV at +3, 0.21 eV at +2, 0.04 eV at +1, 0.17 eV at 0, 0.07 eV at −1 and 0.03 eV at −2. With self-interaction taken out, the study in r²SCAN traps a hole 1.19 eV from the valence-band top, at a charge of −1. Methods can differ by half an eV or more on such a carrier, even on one structure.", "At a charge of −1 the defect can capture an electron from the conduction-band bottom, which frees 0.84 eV. The atoms then move, by 1.8 amu^½ Å in mass-weighted distance, and give 0.14 eV to phonons, so the emission peaks at 0.70 eV. Of that relaxation, 0.04 eV is the correction for the cell's size, mostly for the ions' polarisation beyond it. The motion and its forces are only those within the cell. By the forces that set off that motion, the phonons' mean energy is 26 meV, and so the Huang–Rhys factor is 5.3. That makes the band 0.14 eV wide at half its height in the cold, and 0.21 eV at 300 K. The two states' parabolas cross 0.86 eV up, which is the classical barrier to capture without light. Any error in DD-RSH-CAM's gap passes into these energies. Stiff modes rule the phonons' mean energy, so the Huang–Rhys factor is a lower bound. This isn't the light of a transition within Cu's own d or f shells, which wasn't calculated. This hybrid's light, as it's calculated here, wasn't checked against measurement.", "Where Cu has a partly filled d or f shell, its levels are less sure, since its starting structures and spins come from semilocal functionals, and a hybrid too can misplace such a shell."]}, "run_times": ["HSE06 single point, with a search for lower states, in our DFT code, 2 runs (48 atoms): 148 to 190 s each on 8 vCPUs (AMD EPYC, Intel Xeon).", "HSE06 relaxation, with a search for lower states, in our DFT code, 11 runs (48 atoms): 118 to 2,860 s each on 8 vCPUs (AMD EPYC, Intel Xeon).", "HSE06 band edges of the host in our DFT code, 2 runs (8 atoms): 23 to 24 s each on 16 vCPUs (Intel Xeon).", "HSE06 relaxation of the host's own cell in our DFT code (8 atoms): 13 s on 8 vCPUs (AMD EPYC).", "DD-RSH-CAM single point, with a search for lower states, in our DFT code, 2 runs (48 atoms): 302 to 425 s each on 8 vCPUs (Intel Xeon).", "DD-RSH-CAM relaxation, with a search for lower states, in our DFT code, 11 runs (48 atoms): 200 to 11,487 s each on 8 vCPUs (Intel Xeon).", "DD-RSH-CAM band edges of the host in our DFT code, 2 runs (8 atoms): 14 to 15 s each on 16 vCPUs (AMD EPYC).", "DD-RSH-CAM relaxation of the host's own cell in our DFT code (8 atoms): 19 s on 8 vCPUs (AMD EPYC).", "HSE06 single point of a reference in our DFT code, 2 runs (1 atoms): 7 to 14 s each on 8 vCPUs (AMD EPYC).", "r²SCAN single point, with a search for lower states, in our DFT code, 4 runs (48 atoms): 49 to 85 s each on 8 vCPUs (AMD EPYC, Intel Xeon).", "r²SCAN single point of a reference in our DFT code, 2 runs (1 atoms): 3 to 4 s each on 8 vCPUs (AMD EPYC)."]}